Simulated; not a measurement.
{"formula": "LiIrSn4", "space_group": "I4/mcm", "property": "surface energy and work function", "of": {"face": "(1 1 0)", "terminations": ["Sn, with LiIr at 0.86 Å beneath it as cut", "2 Sn, with Sn at 1.48 Å beneath it as cut"]}, "method": {"name": "r²SCAN on a slab", "program": "dft", "known_error": "In our r²SCAN tests, work functions were 0.2 eV too low on average and up to 0.7 (37 faces of 16 crystals), and five elements' mean surface energies within 21% of measurement; compounds' are untested."}, "notes": ["The surface stress is rough: in our test on one face of a metal, it went from 0.8 to 1.9 N/m with the mesh and the thickness.", "The cut breaks 26.2 Sn–Sn (2.95 to 3.53 Å), 7.5 Ir–Sn (2.82 Å) and 7.5 Li–Sn (2.93 Å) bonds per nm², for the two new faces together.", "The slab's two sides differ, so its energy and stress are their means, and any pair of numbers is in the order of the terminations.", "The slab is bare and stoichiometric. A learned potential (PET-OMat) chose its cut and starting positions, from which r²SCAN relaxed it, with its middle held. A reconstruction may have been missed, and no other thickness was tried.", "The values leave out spin–orbit coupling."], "structure": {"cell": {"a": 6.62, "c": 11.399}, "sites": [["Li", "4c", 0, 0, 0], ["Ir", "4a", 0, 0, 0.25], ["Sn", "16l", 0.1578, 0.6578, 0.135]], "relaxed_in": "r²SCAN", "starting_structure": "a measured one from the Crystallography Open Database", "slab": {"atoms": 36, "thickness_A": 14.0, "surface_cell": {"a": 7.38, "b": 7.38, "gamma": 101.2}}}, "values": {"mean_surface_energy_J_per_m2": 0.7, "work_function_eV": [4.03, 4.43], "mean_tensile_surface_stress_averaged_over_directions_N_per_m": 1.5, "outer_atoms_move_out_from_slab_middle_A": [{"Sn": -0.01}, {"Sn": 0.12}]}, "ground_state": {"method": "r²SCAN", "program": "dft", "energy_above_hull_meV_per_atom": 0, "magnetic_order": "none"}, "run_times": {"this_property": ["The learned potential PET-OMat, first guess at the structure, which DFT may not use (12 atoms): 10 s on 4 vCPUs (AMD EPYC).", "The learned potential PET-OMat, screening and relaxations of candidate slabs, 3 runs (at most 112 atoms): from 44 s (1 face) to 4.6 min (14 faces) on 16 vCPUs, summing to 6.2 min.", "r²SCAN relaxation in a fixed cell, 4 runs (cell with vacuum): from 29 s (24 atoms, 36 k-points, 6 steps) to 2.0 min (48 atoms, 20 k-points, 7 steps) on 16 vCPUs (AMD EPYC), summing to 4.3 min.", "r²SCAN single point, 8 runs: from 26 s (12 atoms, 972 k-points) to 1.8 min (24 atoms, 480 k-points) on 16 vCPUs (AMD EPYC), summing to 7.3 min.", "Together these used 4.8 vCPU-hours.", "These runs were for 4 cuts of its faces together."]}}